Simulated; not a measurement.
{"formula": "Sr3Mg2In", "space_group": "P-3m1", "property": "surface energy and work function", "of": {"face": "(0 0 0 1)", "termination": "half a plane of Mg, with Sr at 1.28 Å and Mg at 2.36 Å beneath it as cut"}, "method": {"name": "r²SCAN on a slab", "program": "dft", "known_error": "In our r²SCAN tests, work functions were 0.2 eV too low on average and up to 0.7 (37 faces of 16 crystals), and five elements' mean surface energies within 21% of measurement; compounds' are untested."}, "notes": ["The surface stress is rough: in our test on one face of a metal, it went from 0.8 to 1.9 N/m with the mesh and the thickness.", "The cut leaves half of one plane on each side, and a face that ends in a whole plane can have very different values.", "The cut breaks 20.3 Sr–Mg (3.60 to 3.67 Å) bonds per nm², for the two new faces together.", "The slab is bare and stoichiometric. A learned potential (PET-OMat) chose its cut and starting positions, from which r²SCAN relaxed it. A reconstruction may have been missed, and no other thickness was tried."], "structure": {"cell": {"a": 5.836, "c": 14.35}, "sites": [["Sr", "2c", 0, 0, 0.2441], ["Sr", "2d", "1/3", "2/3", 0.0829], ["Sr", "2d", "1/3", "2/3", 0.5893], ["Mg", "1a", 0, 0, 0], ["Mg", "1b", 0, 0, 0.5], ["Mg", "2d", "1/3", "2/3", 0.3356], ["In", "2d", "1/3", "2/3", 0.8341]], "relaxed_in": "r²SCAN", "starting_structure": "a calculated one from the Alexandria database", "slab": {"atoms": 24, "thickness_A": 14.3, "surface_cell": {"a": 5.84, "b": 10.11, "gamma": 90.0}}}, "values": {"surface_energy_J_per_m2": 0.58, "work_function_eV": 2.71, "tensile_surface_stress_averaged_over_directions_N_per_m": 0.7, "outer_atoms_move_out_from_slab_middle_A": {"Mg": -0.51}}, "ground_state": {"method": "r²SCAN", "program": "dft", "energy_above_hull_meV_per_atom": 46, "magnetic_order": "none"}, "notes_on_the_results": {"notes": ["Another cut of this face gives 0.61 J/m², as the mean of its two sides."]}, "run_times": {"this_property": ["The learned potential PET-OMat, first guess at the structure, which DFT may not use (12 atoms): 7 s on 4 vCPUs (Intel Xeon).", "The learned potential PET-OMat, screening and relaxations of candidate slabs, 3 runs (at most 112 atoms): from 26 s (1 face) to 5.1 min (15 faces) on 16 vCPUs (Intel Xeon), summing to 6.2 min.", "r²SCAN relaxation in a fixed cell, 4 runs (cell with vacuum): from 10 s (12 atoms, 49 k-points, 4 steps) to 2.4 min (48 atoms, 12 k-points, 6 steps) on 16 vCPUs, summing to 4.6 min.", "r²SCAN single point, 7 runs: from 13 s (12 atoms, 500 k-points) to 84 s (48 atoms, 24 k-points, cell with vacuum) on 16 vCPUs, summing to 4.2 min.", "r²SCAN single point (12 atoms, 100 k-points, cell with vacuum): 39 s on 4 vCPUs (Intel Xeon).", "Together these used 4.1 vCPU-hours.", "These runs were for 4 cuts of its faces together."]}}